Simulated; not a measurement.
{"series": "Ti(N(CH3)2)3(Cp)* → Ti(CH3NCH2)(N(CH3)2)2(Cp)* + H* (Cp is cyclopentadienyl, C5H5), on the clean faces of conductors", "what_changes": "the face", "about": "These values are gathered from the members' own records, and the series may have further members that aren't given here. A pair of members is compared in the methods that have both. The methods disagree on it if two put it in opposite orders, each by more than any stated margin, and it's otherwise too close to tell if one is within that margin. Signs are counted likewise. A percentage is null where the mean size is within the margin. Agreement between methods doesn't show that they're right.", "quantities": [{"quantity": "the reaction's energy, in eV", "methods_and_checks": ["Plane-wave PAW DFT. rev-vdW-DF2 made the structures and vibrations, from starts that learned potentials proposed, and r²SCAN+rVV10, optB88-vdW and RPBE are single points on those structures. optB88-vdW is close kin to rev-vdW-DF2, so their agreement shows little, and RPBE has no dispersion, so it binds large fragments too weakly. A star marks what is adsorbed. Each fragment is alone in its cell on a clean face, where a film that grows is crowded and rough. Energies are electronic, with no zero-point energy unless they say so. Against 9 binding energies of H, O and small molecules on Ru, Rh and Ir, derived from measurements, the mean absolute error was 0.33 eV (29% of the mean size) in rev-vdW-DF2, 0.49 (43%) in r²SCAN+rVV10, 0.33 (29%) in optB88-vdW and 0.29 (25%) in RPBE. In rev-vdW-DF2, all of them were too strong. RPBE's error is mostly that of NH₃ and two alkanes, which it binds too weakly or not at all. In rev-vdW-DF2, 7 differences between them of over 0.2 eV (0.61 on average) were 25% off, and 100% had the right sign. So rev-vdW-DF2 missed our pass mark (0.2 eV and 25%, with differences under 50% off and 85% right in sign). Trends between faces are barely tested. No measured case had a halogen, a precursor or a large ligand, or was on Mo or a compound. In all 26 whole reactions that were checked against tabulated enthalpies (of metal halides, carbonyls and RuO₄), all four methods put the way from the gaseous precursor to the film too far uphill, by a mean 1.6 to 1.9 eV a molecule (47% to 57% of the mean size). Their spread doesn't show this error, and how it's shared among the steps is unknown."], "members": [{"member": "Al₃Ti(110)", "note": "Ti(N(CH3)2)3(Cp)* is taken as it lands from the gas, with no full bond from its Ti to the slab. A form with one may be much lower, and may be the one in which it lands on another face. Ti(CH3NCH2)(N(CH3)2)2(Cp)* has a moment in r²SCAN+rVV10 that differs from rev-vdW-DF2's by over 2 μB, so that energy may include the slab's own magnetism.", "rev-vdW-DF2": 0.38, "r²SCAN+rVV10": 0.28, "optB88-vdW": 0.36, "RPBE": 1.06}, {"member": "C49-TiSi₂(021)", "note": "Ti(N(CH3)2)3(Cp)* is taken as it lands from the gas, with no full bond from its Ti to the slab. A form with one may be much lower, and may be the one in which it lands on another face.", "rev-vdW-DF2": -0.31, "r²SCAN+rVV10": -0.43, "optB88-vdW": -0.25, "RPBE": 0.13}, {"member": "C54-TiSi₂(111)", "note": "Ti(N(CH3)2)3(Cp)* is taken as it lands from the gas, with no full bond from its Ti to the slab. A form with one may be much lower, and may be the one in which it lands on another face.", "rev-vdW-DF2": 0.16, "r²SCAN+rVV10": 0.18, "optB88-vdW": 0.17, "RPBE": 0.32}, {"member": "C54-TiSi₂(131)", "note": "Ti(N(CH3)2)3(Cp)* is taken as it lands from the gas, with no full bond from its Ti to the slab. A form with one may be much lower, and may be the one in which it lands on another face. Ti(N(CH3)2)3(Cp)* has a ring that lies on the slab, and holds its Ti by only one carbon, so it's well on the way to splitting. Ti(CH3NCH2)(N(CH3)2)2(Cp)* is 0.48 eV higher in rev-vdW-DF2 in the lowest pose found with no bond past the usual limit.", "rev-vdW-DF2": -0.46, "r²SCAN+rVV10": -0.5, "optB88-vdW": -0.38, "RPBE": 0.14}, {"member": "TiN(100)", "note": "Ti(N(CH3)2)3(Cp)* is taken as it lands from the gas, with no full bond from its Ti to the slab. A form with one may be much lower, and may be the one in which it lands on another face.", "rev-vdW-DF2": -0.07, "r²SCAN+rVV10": -0.02, "optB88-vdW": -0.07, "RPBE": 0.05}, {"member": "TiSi(210)", "note": "Ti(N(CH3)2)3(Cp)* is taken as it lands from the gas, with no full bond from its Ti to the slab. A form with one may be much lower, and may be the one in which it lands on another face.", "rev-vdW-DF2": 0.04, "r²SCAN+rVV10": 0.06, "optB88-vdW": 0.14, "RPBE": 1.12}, {"member": "γ-TiAl(110)", "note": "Ti(N(CH3)2)3(Cp)* is taken as it lands from the gas, with no full bond from its Ti to the slab. A form with one may be much lower, and may be the one in which it lands on another face.", "rev-vdW-DF2": -0.2, "r²SCAN+rVV10": -0.21, "optB88-vdW": -0.19, "RPBE": 0.33}], "agreement": {"margin": 0.05, "all methods but RPBE": {"on_each_member's_sign": {"agree": 5, "disagree": 0, "too_close_to_tell": 2}, "on_each_pair's_order": {"agree": 20, "disagree": 0, "too_close_to_tell": 1}}, "all methods": {"on_each_member's_sign": {"agree": 2, "disagree": 3, "too_close_to_tell": 2}, "on_each_pair's_order": {"agree": 14, "disagree": 5, "too_close_to_tell": 2}}, "r²SCAN+rVV10 against rev-vdW-DF2": {"on_each_member's_sign": {"agree": 5, "disagree": 0, "too_close_to_tell": 2}, "on_each_pair's_order": {"agree": 21, "disagree": 0}, "mean_difference": -0.0257, "mean_absolute_difference_as_percent_of_the_mean_size": 22.2, "mean_absolute_difference_in_changes_between_members_as_percent_of_their_mean_size": 21.9}, "optB88-vdW against rev-vdW-DF2": {"on_each_member's_sign": {"agree": 6, "disagree": 0, "too_close_to_tell": 1}, "on_each_pair's_order": {"agree": 20, "disagree": 0, "too_close_to_tell": 1}, "mean_difference": 0.0343, "mean_absolute_difference_as_percent_of_the_mean_size": 17.3, "mean_absolute_difference_in_changes_between_members_as_percent_of_their_mean_size": 15.4}, "RPBE against rev-vdW-DF2": {"on_each_member's_sign": {"agree": 2, "disagree": 3, "too_close_to_tell": 2}, "on_each_pair's_order": {"agree": 14, "disagree": 5, "too_close_to_tell": 2}, "mean_difference": 0.516, "mean_absolute_difference_as_percent_of_the_mean_size": 222.8, "mean_absolute_difference_in_changes_between_members_as_percent_of_their_mean_size": 110.3}}}, {"quantity": "the barrier, as the rise from the reactants to the highest of them, the top and the products, in eV", "methods_and_checks": ["Plane-wave PAW DFT. rev-vdW-DF2 made the structures and vibrations, from starts that learned potentials proposed, and r²SCAN+rVV10, optB88-vdW and RPBE are single points on those structures. optB88-vdW is close kin to rev-vdW-DF2, so their agreement shows little, and RPBE has no dispersion, so it binds large fragments too weakly. A star marks what is adsorbed. Each fragment is alone in its cell on a clean face, where a film that grows is crowded and rough. Energies are electronic, with no zero-point energy unless they say so. Against 15 barriers of small molecules on Ru, Rh, Ir and NiAl, derived from measurements (three are those of functionals that match molecular beams, one of them RPBE), the mean absolute error was 0.41 eV (46% of the mean size) in rev-vdW-DF2, 0.50 (55%) in r²SCAN+rVV10, 0.35 (39%) in optB88-vdW and 0.16 (18%) in RPBE. On average rev-vdW-DF2 put the 7 from the gas 0.56 eV (77%) too low, the 5 splittings on the surface 0.29 eV (31%) too low and the 3 recombinations 0.28 eV (22%) too high. In rev-vdW-DF2, 29 differences between them of over 0.2 eV (0.87 on average) were 58% off, and 86% had the right sign. So rev-vdW-DF2 missed our pass mark (0.2 eV and 25%, with differences under 50% off and 85% right in sign). RPBE met it. Trends between faces are barely tested. No measured case had a halogen, a precursor or a large ligand, or was on Mo or a silicide. In all 26 whole reactions that were checked against tabulated enthalpies (of metal halides, carbonyls and RuO₄), all four methods put the way from the gaseous precursor to the film too far uphill, by a mean 1.6 to 1.9 eV a molecule (47% to 57% of the mean size). Their spread doesn't show this error, and how it's shared among the steps is unknown."], "members": [{"member": "Al₃Ti(110)", "note": "Ti(N(CH3)2)3(Cp)* is taken as it lands from the gas, with no full bond from its Ti to the slab. A form with one may be much lower, and may be the one in which it lands on another face. Ti(CH3NCH2)(N(CH3)2)2(Cp)* has a moment in r²SCAN+rVV10 that differs from rev-vdW-DF2's by over 2 μB, so that energy may include the slab's own magnetism.", "rev-vdW-DF2": 1.22, "r²SCAN+rVV10": 1.27, "optB88-vdW": 1.25, "RPBE": 1.65}, {"member": "C49-TiSi₂(021)", "note": "Ti(N(CH3)2)3(Cp)* is taken as it lands from the gas, with no full bond from its Ti to the slab. A form with one may be much lower, and may be the one in which it lands on another face.", "rev-vdW-DF2": 0.89, "r²SCAN+rVV10": 0.94, "optB88-vdW": 0.89, "RPBE": 0.41}, {"member": "C54-TiSi₂(111)", "note": "Ti(N(CH3)2)3(Cp)* is taken as it lands from the gas, with no full bond from its Ti to the slab. A form with one may be much lower, and may be the one in which it lands on another face. ", "rev-vdW-DF2": 1.11, "r²SCAN+rVV10": 1.12, "optB88-vdW": 1.13, "RPBE": 1.3}, {"member": "C54-TiSi₂(131)", "note": "Ti(N(CH3)2)3(Cp)* is taken as it lands from the gas, with no full bond from its Ti to the slab. A form with one may be much lower, and may be the one in which it lands on another face. Ti(N(CH3)2)3(Cp)* has a ring that lies on the slab, and holds its Ti by only one carbon, so it's well on the way to splitting. Ti(CH3NCH2)(N(CH3)2)2(Cp)* is 0.48 eV higher in rev-vdW-DF2 in the lowest pose found with no bond past the usual limit. ", "rev-vdW-DF2": 1.01, "r²SCAN+rVV10": 1.1, "optB88-vdW": 1.07, "RPBE": 1.23}, {"member": "TiN(100)", "note": "Ti(N(CH3)2)3(Cp)* is taken as it lands from the gas, with no full bond from its Ti to the slab. A form with one may be much lower, and may be the one in which it lands on another face. ", "rev-vdW-DF2": 0.9, "r²SCAN+rVV10": 0.96, "optB88-vdW": 1.02, "RPBE": 1.03}, {"member": "TiSi(210)", "note": "Ti(N(CH3)2)3(Cp)* is taken as it lands from the gas, with no full bond from its Ti to the slab. A form with one may be much lower, and may be the one in which it lands on another face. ", "rev-vdW-DF2": 0.77, "r²SCAN+rVV10": 0.82, "optB88-vdW": 0.84, "RPBE": 1.25}, {"member": "γ-TiAl(110)", "note": "Ti(N(CH3)2)3(Cp)* is taken as it lands from the gas, with no full bond from its Ti to the slab. A form with one may be much lower, and may be the one in which it lands on another face.", "rev-vdW-DF2": 1.04, "r²SCAN+rVV10": 1.09, "optB88-vdW": 1.11, "RPBE": 1.47}], "agreement": {"margin": 0.05, "all methods but RPBE": {"on_each_member's_sign": {"agree": 7, "disagree": 0}, "on_each_pair's_order": {"agree": 15, "disagree": 0, "too_close_to_tell": 6}}, "all methods": {"on_each_member's_sign": {"agree": 7, "disagree": 0}, "on_each_pair's_order": {"agree": 12, "disagree": 3, "too_close_to_tell": 6}}, "r²SCAN+rVV10 against rev-vdW-DF2": {"on_each_member's_sign": {"agree": 7, "disagree": 0}, "on_each_pair's_order": {"agree": 17, "disagree": 0, "too_close_to_tell": 4}, "mean_difference": 0.0514, "mean_absolute_difference_as_percent_of_the_mean_size": 5.2, "mean_absolute_difference_in_changes_between_members_as_percent_of_their_mean_size": 13.5}, "optB88-vdW against rev-vdW-DF2": {"on_each_member's_sign": {"agree": 7, "disagree": 0}, "on_each_pair's_order": {"agree": 16, "disagree": 0, "too_close_to_tell": 5}, "mean_difference": 0.0529, "mean_absolute_difference_as_percent_of_the_mean_size": 5.3, "mean_absolute_difference_in_changes_between_members_as_percent_of_their_mean_size": 25.9}, "RPBE against rev-vdW-DF2": {"on_each_member's_sign": {"agree": 7, "disagree": 0}, "on_each_pair's_order": {"agree": 14, "disagree": 3, "too_close_to_tell": 4}, "mean_difference": 0.2, "mean_absolute_difference_as_percent_of_the_mean_size": 34.0, "mean_absolute_difference_in_changes_between_members_as_percent_of_their_mean_size": 192.7}}}]}